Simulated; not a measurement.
{"formula": "LaNiAu", "space_group": "P2_1/c", "property": "optical response and colour of a metal", "method": {"name": "r²SCAN", "program": "dft", "known_error": "In our tests on 21 metals, its reflectance near 633 nm missed the measured one by 4 percentage points in the median, but by 19 to 28 in copper, TiN and AuAl₂, and in an earlier test by 38 in VN."}, "notes": ["The spectrum is that of independent particles, without local fields or spin–orbit coupling. The free electrons' damping isn't calculated, but taken as 0.1 eV. The transitions between bands are smeared by 0.1 eV, and their lifetimes, which would smooth peaks and dips, are left out.", "A reflectance is a flat surface's at normal incidence, and the colour is that of its mirror reflection in daylight. They and ε are means over polarisations. The film is free-standing and has that mean ε, and the sunlight is AM1.5G. The sphere is far smaller than the wavelength, and a value for a range is a mean over photon energy.", "r²SCAN puts the filled d bands of Au too high, so any transitions from them begin too low, in a true metal by some tenths of an eV. r²SCAN misplaces the f levels of La, so the transitions from or to them are unreliable.", "The lowest plasmon is taken as the first energy at which ε₁ rises through zero with an ε₂ under 2, or under 5 if that zero is sharp. The strongest peak of energy loss can lie far higher. Over 8 eV ε₁ often grazes zero, so the plasmon can be many eV wide, and another zero could have counted. Its energy hasn't been tested against measurement."], "values": {"unscreened_plasma_energy_of_free_electrons_eV": 2.83, "least_unscreened_plasma_energy_over_polarisations_eV": 2.53, "polarisation_of_plasmon_and_onset": "in the direction in which the crystal conducts best", "lowest_plasmon_eV": 11.47, "interband_onset_eV": null, "reflectance_percent": {"450 nm": 53, "550 nm": 54, "633 nm": 55, "650 nm": 55}, "permittivity_at_633_nm": {"ε1": -0.52, "ε2": 21}, "interband_ε2": {"0.5 eV": 69, "0.75 eV": 39, "1 eV": 29, "1.25 eV": 28, "1.5 eV": 26, "2 eV": 21, "3 eV": 13, "5 eV": 6.4}, "plasmonic_quality_−ε1/ε2_at_633_nm": 0.02, "colour_CIELAB": {"L*": 79, "a*": 0, "b*": 2, "C*": 2}, "sunlight_absorbed_by_an_opaque_piece_percent": 43, "daylight_through_a_10_nm_film_percent": 23, "width_of_hyperbolic_range_eV": 0.0, "absorption_of_a_small_sphere_in_water_um2_per_um3": {"400 to 700 nm": 16, "700 to 1350 nm": 5.2}, "mean_interband_ε2_from_800_to_2500_nm": 35}, "structure": {"cell": {"a": 6.3, "b": 5.517, "c": 7.664, "beta": 111.75}, "sites": [["La", "4e", 0.1943, 0.1093, 0.3754], ["Ni", "4e", 0.1718, 0.6138, 0.5286], ["Au", "4e", 0.4045, 0.5938, 0.3004]], "relaxed_in": "r²SCAN", "starting_structure": "a calculated one from the Alexandria database"}, "ground_state": {"method": "r²SCAN", "program": "dft", "energy_above_hull_meV_per_atom": 68, "magnetic_order": "none"}, "notes_on_the_results": {"notes": ["The free electrons' plasma energy is 2.83 eV (3.1 along c, 2.9 along b and 2.5 perpendicular to the bc plane). The plasmon is given for light polarised in the direction in which the crystal conducts best. With the transitions between bands, the lowest plasmon lies at 11.47 eV, where that polarisation's ε₁ rises through zero and ε₂, with the free electrons' part, is 1.2.", "For light polarised in the direction in which the crystal conducts best, the ε₂ of the transitions between bands is already over 1 at 0.3 eV, the lowest energy that is looked at, so no onset is given. A clear window, in which it stays under 1 just above the plasmon, is looked for only where the plasmon lies under 5 eV.", "At 633 nm, by axis, ε is −2.2 + 18i nearly perpendicular to the bc plane, −0.96 + 21i at 4° from c and 1.6 + 25i along b. Depending on the polarisation, the reflectance runs from 54 to 56%, a contrast of 2 points.", "The absorption of a small sphere of it in water has no strong, clear peak between 0.5 and 5 eV, but rises to 73 μm² per μm³ by 5 eV. The sphere's plasmon needs ε₁ near −3.5 and a small ε₂.", "From 0.77 eV to 2.04 eV, ε₁ is negative for one polarisation and positive for another, and that is the widest of several such stretches. But to count as hyperbolic it has to be larger in size than ε₂ in both, and no such range is 0.05 eV wide. Within that stretch it comes nearest at 1.07 eV, where ε is −6.9 + 29i along c and 5.9 + 24i along b."]}, "run_times": {"this_property": ["r²SCAN single point with independent-particle optics (12 atoms, 252 k-points, 237 bands, k·p interpolation between the k-points): 72 s on 16 vCPUs (AMD EPYC)."]}}